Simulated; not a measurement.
{"formula": "SrCa2VF8", "space_group": "P2/m", "property": "refractive index and optical absorption", "method": {"name": "r²SCAN+U by independent particles, moved to HSE06's gap, without excitons, local fields, phonons or spin–orbit coupling", "program": "dft", "known_error": "We have no test on magnets, and in our tests on 54 other crystals with direct gaps over 1.2 eV, it missed the refractive index measured below the gap by 3% on average."}, "notes": ["In a magnet one shift for all transitions is crude, and those within an ion's own shell, which colour many such crystals, are missing.", "The onsets share the error of HSE06's gap. In our tests on 44 magnetic insulators of 3d metals, HSE06 missed the measured gap, mostly an edge of absorption, by 0.7 eV on average, and was usually too wide.", "The remaining notes are on the crystal's structure and ground state.", "In our tests on five chlorides and bromides, the gap in r²SCAN with a U was up to 1.5 eV too narrow. We have tested no fluoride, whose gap may be several eV too narrow.", "r²SCAN+U can choose the wrong magnetic order, or give one to a crystal that really has none."], "caution": "Some of these results are doubtful; see the notes after them.", "structure": {"cell": {"a": 4.028, "b": 7.521, "c": 5.43, "beta": 93.95}, "sites": [["Sr", "1a", 0, 0, 0], ["Ca", "2l", 0.5, 0.2627, 0.5], ["V", "1b", 0, 0.5, 0], ["F", "2m", 0.4947, 0, 0.7372], ["F", "2n", 0.4384, 0.5, 0.2399], ["F", "4o", 0.0368, 0.2738, 0.7506]], "relaxed_in": "r²SCAN+U (U = 1 eV on V)", "starting_structure": "a calculated one from the Alexandria database"}, "values": {"refractive_index_at_long_wavelengths": 1.5, "electronic_permittivity": 2.24, "refractive_index_at_589_nm": 1.51, "refractive_index_at_589_nm_by_polarisation": {"at 43° from a": 1.5, "at 47° from c": 1.51, "along b": 1.51}, "birefringence_at_long_wavelengths": 0.011, "birefringence_at_589_nm": 0.011, "abbe_number": 83, "onset_of_direct_absorption_at_1_per_μm_eV": 5.6, "onset_above_band_gap_eV": 2.0, "onset_of_direct_absorption_at_10_per_μm_eV": 9.27, "direct_absorption_at_589_nm_per_μm": 0, "efficiency_of_an_ideal_solar_cell_0.5_μm_thick_by_direct_absorption_percent": 0.0}, "ground_state": {"method": "r²SCAN+U", "program": "dft", "energy_above_hull_meV_per_atom": 63, "magnetic_order": "ferromagnetic", "kind_of_order_is_decided_in_this_method": false}, "notes_on_the_results": {"notes": ["Every transition is moved up by 1.04 eV, which makes the least direct gap 3.62 eV, as in HSE06. The band gap in HSE06 is 3.60 eV, and without phonons nothing is absorbed between the two.", "The transition across r²SCAN+U's least direct gap, at Γ, is forbidden or nearly so: its Kane energy 2|p|²/m is under 0.01 eV. No transition at that point up to 3.0 eV higher has a mean Kane energy of 1 eV.", "Direct absorption that is under 1 per μm, but can still matter in a thick piece, begins at the least direct gap of 3.62 eV.", "Some polarisation reaches 1 per μm at 4.55 eV, but from 4.74 to 5.18 eV none does, and only at 5.95 eV do they all. The first polarisation lies at 6° from a and the last nearly perpendicular to the ab plane, 89° apart. In between, the strongest absorption falls back to 0.69 per μm, at 4.89 eV.", "A weaker band lies below the main absorption, and the onset at 1 per μm may be either's.", "The remaining notes are on the crystal's structure and ground state.", "The magnetic order is undecided, since the lowest states are too close to rank with confidence.", "The gap depends on the order: in r²SCAN+U and on the same k-points, another state, with opposed spins and no net moment, has a gap that is 0.30 eV wider."]}, "run_times": {"this_property": ["HSE06 single point with band energies (12 atoms, 40 k-points, bands at 5 k-points, spin-polarised): 28 s on 16 vCPUs (AMD EPYC).", "r²SCAN+U single point with independent-particle optics, 2 runs (12 atoms, 256 k-points, spin-polarised): 35 s (1 k-point for the optics, 40 empty bands) and 5.3 min (56 empty bands, k·p interpolation between the k-points) on 16 vCPUs (AMD EPYC).", "Together these used 1.7 vCPU-hours."]}}